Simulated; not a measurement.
{"formula": "Y2BrCl2", "space_group": "C2/m", "property": "refractive index and optical absorption", "method": {"name": "r²SCAN+rVV10 by independent particles, moved to HSE06's gap, without excitons, local fields, phonons or spin–orbit coupling", "program": "dft", "known_error": "In our tests on 54 crystals with direct gaps over 1.2 eV, it missed the refractive index measured below the gap by 3% on average, while Abbe numbers were about a quarter too high, and absorption near the edge was often only half the measured."}, "notes": ["The onsets share the error of HSE06's gap. In our tests on 150 semiconductors to which it gave 1 to 4 eV, HSE06 missed the measured gap by 0.3 eV on average, and was up to about 1 eV too narrow in ionic ones.", "Coordinates of k are in the reciprocal axes of the conventional cell."], "caution": "The crystal's structure or ground state is in some doubt; see the notes after the results.", "structure": {"cell": {"a": 15.039, "b": 3.864, "c": 10.283, "beta": 117.23}, "sites": [["Y", "4i", 0.0904, 0, 0.4511], ["Y", "4i", 0.3653, 0, 0.2136], ["Br", "4i", 0.1497, 0, 0.0134], ["Cl", "4i", 0.2713, 0, 0.3853], ["Cl", "4i", 0.4469, 0, 0.7563]], "relaxed_in": "r²SCAN+rVV10", "starting_structure": "a calculated one from the Open Quantum Materials Database"}, "values": {"refractive_index_at_long_wavelengths": 2.73, "electronic_permittivity": 7.47, "refractive_index_at_589_nm": 2.37, "refractive_index_at_589_nm_by_polarisation": {"at 9° from a": 1.78, "along b": 2.57, "nearly perpendicular to the ab plane": 2.78}, "birefringence_at_long_wavelengths": 0.211, "birefringence_at_589_nm": 1.007, "abbe_number": null, "onset_of_direct_absorption_at_1_per_μm_eV": 1.34, "onset_above_band_gap_eV": 0.13, "onset_of_direct_absorption_at_10_per_μm_eV": 1.42, "direct_absorption_at_589_nm_per_μm": 23, "efficiency_of_an_ideal_solar_cell_0.5_μm_thick_by_direct_absorption_percent": 29.2}, "ground_state": {"method": "r²SCAN+rVV10", "program": "dft", "energy_above_hull_meV_per_atom": 0, "magnetic_order": "none"}, "notes_on_the_results": {"notes": ["Every transition is moved up by 0.35 eV, which makes the least direct gap 1.31 eV, as in HSE06. The band gap in HSE06 is 1.20 eV, and without phonons nothing is absorbed between the two.", "The transition across r²SCAN+rVV10's least direct gap, at a point near k = (0, 0.35, 0), is weak: its Kane energy 2|p|²/m is 0.05 eV, as a mean over polarisations. No transition at that point up to 3.0 eV higher has a mean Kane energy of 1 eV.", "The polarisations' onsets lie close together: their spread, from where one reaches 1 per μm to where all do, is 0.05 eV.", "Up to 8 eV, the mean ε₂, smoothed by 0.1 eV, has peaks of 7.5 at 1.9 eV, 4.1 at 3.2 eV and 3.2 at 5.1 eV.", "Light of 589 nm lies above the direct gap, so the index there is the real part of a complex one, which we haven't tested and which can change fast with the wavelength. The mean index doesn't rise from 656 nm to 486, where it is 3.10 and 2.18, so it has no Abbe number.", "Sunlight (AM1.5G) offers 39.8 mA/cm² above the band gap of 1.20 eV, of which a film 500 nm thick on a mirror, with no reflection at its front, absorbs 35.1 by direct transitions. With only the radiative loss of a perfect absorber with that gap, a film's efficiency would be 29.2%.", "The remaining notes are on the crystal's structure and ground state.", "The crystal's strongest bonds, judged by their lengths, formed layers before its relaxation, and now form a three-dimensional network.", "At its size, the gap in r²SCAN+rVV10 is typically 20 to 40% too narrow, by our tests, and can be under half the real one."]}, "run_times": {"this_property": ["HSE06 single point with band energies (10 atoms, 81 k-points, bands at 10 k-points): 22 s on 16 vCPUs (AMD EPYC).", "r²SCAN+rVV10 single point with independent-particle optics (10 atoms, 144 k-points, 112 bands, k·p interpolation between the k-points): 41 s on 4 vCPUs (AMD EPYC).", "r²SCAN+rVV10 single point with independent-particle optics (10 atoms, 144 k-points, 1 k-point for the optics, 36 empty bands): 14 s on 16 vCPUs (Intel Xeon).", "Together these used 12 vCPU-minutes."]}}